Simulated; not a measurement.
{"material": "P6/mmm VB₂(10-11) on Pmmn RuB₂(100)", "family": "joints between two conductors", "design": {"substrate": "RuB2", "film": "VB2", "fit": 1}, "method": "One abrupt interface between two stoichiometric slabs in vacuum, at 0 K, with the film strained to the substrate. Indices are on the axes of each space group's standard setting. Each crystal was relaxed beforehand in r²SCAN+rVV10 in VASP. The learned potential PET-MAD ranked its faces and endings, and with D3 chose the arrangement, and but for magnetic metals and some other magnets set the film's thinning and inner displacements and each slab's far face, which DFT holds as they are. r²SCAN+rVV10 in our DFT code (PAW, 480 eV, dipole correction) relaxed up to 6 Å on each side of the interface, and the same atoms of each slab alone, for up to three pairs of endings. The values are those of the pair with the highest work of separation less the cost of its two cuts, which is the potential's less what the bare slabs gain in DFT.", "check_against_measurements": {"summary": "The works were compared with published values for 30 pairs. The 6 pairs of solid elements, whose values rest on estimated surface energies, were 0.27 J/m² off (root mean square), but the 24 of a metal on a carbide, nitride or boride, mostly measured as liquid drops and then raised by 28% (the median by which the solid metals' calculated surface energies exceed their liquids' measured surface tensions), were 1.3 J/m² too high on average, and their differences hardly beat predicting none (1.15 against 1.26 J/m²). The work functions of 41 faces, nearly all of elements, were 0.31 eV off, and 0.11 eV too low on average. Works between other compounds, and the distance, are unchecked. About a fifth of the library was added after this comparison: most of its magnets, ordered alloys and semimetals, every crystal of over 24 atoms, and those with Pr, Nd or a noble gas.", "properties": {"work of separation": {"bar": "missed, with an error in a change of 1.18 J/m², against a bar of 0.45 and 1.44 for predicting no change", "least_change_taken_as_resolved": "1.45 J/m²"}, "contact potential": {"bar": "missed, with an error in a change of 0.41 eV, against a bar of 0.30 and 0.82 for predicting no change", "least_change_taken_as_resolved": "0.45 eV"}}}, "warnings": ["Nothing tests how far the two crystals would react in time, or whether this interface could be grown. Other faces, endings or oxygen contents can give very different values."], "substrate": {"formula": "RuB2", "space_group": "Pmmn", "lattice_lengths_A": [2.861, 4.645, 4.038], "face": "(100)", "cells_in_the_ending": 1, "outer_planes_before_relaxing": "RuB₂, RuB₂ at 1.4 Å, RuB₂ at 2.9 Å", "on_the_relaxed_bare_face": "each element's outermost atom lies at a depth of 0.0 Å for B and 0.1 Å for Ru", "bare_work_function_eV": 5.11}, "film": {"formula": "VB2", "space_group": "P6/mmm", "lattice_lengths_A": [2.986, 2.986, 3.008], "face": "(10-11)", "cells_in_the_ending": 1, "outer_planes_before_relaxing": "B, V at 0.3 Å, B at 0.7 Å, B at 2.0 Å", "on_the_relaxed_bare_face": "each element's outermost atom lies at a depth of 0.0 Å for B and 0.4 Å for V", "note": "The lattice lengths are the unstrained crystal's, and the bare levels the strained film's.", "bare_work_function_eV": 4.73}, "fit": "3 cells of VB₂(10-11) on 2 of RuB₂(100), with [1-10-1] along [01-1], in 37.5 Å² and 102 atoms; the film is strained by +3.7% and +1.8% in the plane and −0.7% along its normal", "values": {"work_of_separation_J_per_m2": 3.77, "shortest_distance_across_A": 1.75, "contact_potential_eV": -0.38}, "standard_errors": {}, "definitions": {"work_of_separation_J_per_m2": "The energy to part the interface into two relaxed slabs, with the film still strained.", "shortest_distance_across_A": "The shortest distance between an atom of the substrate and one of the film.", "contact_potential_eV": "The film's work function less the substrate's, on the bare faces that join."}, "search": ["the learned potential PET-MAD, with D3's dispersion, relaxed 32 placings, and has a work of separation of 4.28 J/m² for this one", "RuB₂ ends, before relaxing and in one cell of its face, in RuB₂, RuB₂ at 1.4 Å, RuB₂ at 2.9 Å", "VB₂ ends, before relaxing and in one cell of its face, in B, V at 0.3 Å, B at 0.7 Å, B at 2.0 Å"], "other_endings": [], "bonding": "shortest distance across 1.75 Å (B–B, the film's atom first); contacts within 1.17 times their covalent radii and 0.7 Å of both atoms' shortest: B–B 5.3 per nm² at 1.75–1.76 Å, B–Ru 10.7 per nm² at 2.13–2.40 Å, V–B 8.0 per nm² at 2.20–2.30 Å, V–Ru 5.3 per nm² at 2.65–2.70 Å", "structure": {"cell_A": [[4.038, 4.645, 0.0], [-4.038, 4.645, 0.0], [0.0, 0.0, 35.84]], "symbols": "Ru B B Ru B B Ru B B Ru B B Ru B B Ru B B Ru B B Ru B B Ru B B Ru B B Ru B B Ru B B Ru B B Ru B B Ru B B Ru B B B V B B V B B V B B V B B V B B V B B V B B V B B V B B V B B V B B V B B V B B V B B V B B V B B V B B V B", "substrate_atoms": 48, "positions_from_the_learned_potential_A": [[-0.58, 4.65, 7.11], [1.49, 3.81, 7.05], [-2.55, 5.49, 7.04], [0.66, 2.33, 8.3], [2.62, 3.22, 8.34], [-1.42, 6.07, 8.34], [-0.59, 4.65, 9.86], [1.49, 3.74, 9.79], [-2.54, 5.55, 9.79], [0.62, 2.32, 11.22], [2.58, 3.24, 11.23], [-1.46, 6.05, 11.23], [-0.62, 4.65, 12.71], [1.46, 3.72, 12.66], [-2.58, 5.57, 12.67], [0.58, 2.32, 14.08], [2.54, 3.23, 14.1], [-1.5, 6.05, 14.14], [-0.71, 4.63, 15.64], [1.43, 3.74, 15.54], [-2.61, 5.58, 15.58], [0.47, 2.37, 16.9], [2.46, 3.39, 17.05], [-1.57, 6.06, 17.1], [3.46, 4.65, 7.11], [-2.55, 3.81, 7.05], [1.48, 5.49, 7.04], [0.66, 6.97, 8.3], [-1.42, 3.22, 8.34], [2.62, 6.07, 8.34], [3.45, 4.65, 9.86], [-2.54, 3.74, 9.79], [1.49, 5.55, 9.79], [0.62, 6.97, 11.22], [-1.46, 3.24, 11.23], [2.58, 6.05, 11.23], [3.42, 4.64, 12.67], [-2.58, 3.74, 12.65], [1.46, 5.55, 12.64], [0.58, 6.97, 14.0], [-1.51, 3.24, 14.12], [2.54, 6.06, 14.08], [3.38, 4.66, 15.52], [-2.65, 3.73, 15.54], [1.38, 5.52, 15.46], [0.47, 6.9, 16.73], [-1.61, 3.16, 17.02], [2.51, 6.1, 16.72], [0.46, 7.3, 28.8], [-1.19, 2.65, 28.41], [-2.94, 4.2, 28.4], [-1.84, 4.2, 26.92], [0.45, 7.3, 26.54], [-1.28, 2.65, 26.26], [-0.14, 8.85, 24.96], [-1.89, 4.2, 24.64], [0.41, 7.3, 24.32], [1.56, 7.3, 23.01], [-0.19, 8.84, 22.72], [-1.92, 4.2, 22.37], [-0.76, 7.28, 21.12], [1.52, 7.29, 20.75], [-0.22, 8.85, 20.48], [-3.14, 4.25, 19.17], [-0.84, 7.3, 18.98], [1.5, 7.42, 18.5], [0.46, 1.1, 28.8], [-1.19, 5.75, 28.41], [1.1, 2.65, 28.4], [2.19, 2.65, 26.92], [0.45, 1.1, 26.54], [-1.28, 5.75, 26.26], [-0.14, 2.65, 24.96], [2.14, 2.65, 24.64], [0.41, 1.1, 24.32], [-2.48, 5.75, 23.01], [-0.19, 2.66, 22.71], [2.11, 2.65, 22.38], [-0.79, 1.11, 21.1], [-2.5, 5.76, 20.78], [-0.25, 2.65, 20.43], [0.88, 2.63, 19.16], [-0.82, 1.04, 18.93], [-2.59, 5.75, 18.51], [0.46, 4.2, 28.8], [2.85, 4.2, 28.41], [1.1, 5.75, 28.4], [2.19, 5.75, 26.92], [0.45, 4.2, 26.54], [2.76, 4.2, 26.26], [-0.14, 5.75, 24.96], [2.14, 5.75, 24.64], [0.41, 4.2, 24.32], [1.56, 4.2, 23.01], [-0.18, 5.75, 22.7], [2.1, 5.75, 22.38], [-0.78, 4.21, 21.06], [1.52, 4.18, 20.76], [-0.19, 5.74, 20.4], [0.94, 5.74, 18.93], [-0.85, 4.27, 18.8], [1.52, 4.1, 18.45]], "relaxed_positions_A": [[-0.58, 4.65, 7.11], [1.49, 3.81, 7.05], [-2.55, 5.49, 7.04], [0.66, 2.33, 8.3], [2.62, 3.22, 8.34], [-1.42, 6.07, 8.34], [-0.59, 4.65, 9.86], [1.49, 3.74, 9.79], [-2.54, 5.55, 9.79], [0.62, 2.32, 11.22], [2.58, 3.24, 11.23], [-1.46, 6.05, 11.23], [-0.61, 4.64, 12.72], [1.47, 3.72, 12.67], [-2.57, 5.56, 12.68], [0.6, 2.33, 14.08], [2.57, 3.22, 14.11], [-1.49, 6.04, 14.15], [-0.67, 4.62, 15.65], [1.45, 3.73, 15.53], [-2.59, 5.57, 15.59], [0.49, 2.34, 16.87], [2.49, 3.35, 17.0], [-1.54, 6.09, 17.12], [3.46, 4.65, 7.11], [-2.55, 3.81, 7.05], [1.48, 5.49, 7.04], [0.66, 6.97, 8.3], [-1.42, 3.22, 8.34], [2.62, 6.07, 8.34], [3.45, 4.65, 9.86], [-2.54, 3.74, 9.79], [1.49, 5.55, 9.79], [0.62, 6.97, 11.22], [-1.46, 3.24, 11.23], [2.58, 6.05, 11.23], [3.43, 4.64, 12.66], [-2.57, 3.73, 12.67], [1.47, 5.55, 12.66], [0.6, 6.95, 14.04], [-1.49, 3.24, 14.13], [2.56, 6.05, 14.09], [3.42, 4.65, 15.5], [-2.61, 3.71, 15.58], [1.42, 5.52, 15.49], [0.5, 6.89, 16.81], [-1.56, 3.16, 17.08], [2.54, 6.02, 16.84], [0.5, 7.52, 28.85], [-1.16, 2.88, 28.46], [-2.91, 4.43, 28.46], [-1.81, 4.43, 26.97], [0.49, 7.52, 26.6], [-1.25, 2.88, 26.32], [-0.11, 9.07, 25.01], [-1.86, 4.43, 24.69], [0.44, 7.52, 24.37], [1.59, 7.52, 23.07], [-0.14, 9.07, 22.78], [-1.88, 4.43, 22.42], [-0.71, 7.52, 21.16], [1.59, 7.52, 20.81], [-0.18, 9.08, 20.54], [-3.1, 4.46, 19.22], [-0.79, 7.56, 19.02], [1.5, 7.63, 18.53], [0.5, 1.33, 28.85], [-1.16, 5.97, 28.46], [1.13, 2.88, 28.46], [2.23, 2.88, 26.97], [0.49, 1.33, 26.6], [-1.25, 5.98, 26.32], [-0.11, 2.88, 25.01], [2.18, 2.88, 24.69], [0.44, 1.33, 24.37], [-2.45, 5.98, 23.07], [-0.15, 2.88, 22.76], [2.15, 2.88, 22.44], [-0.73, 1.34, 21.16], [-2.44, 5.99, 20.82], [-0.19, 2.88, 20.47], [0.93, 2.86, 19.14], [-0.8, 1.3, 19.01], [-2.56, 5.94, 18.53], [0.5, 4.43, 28.85], [2.88, 4.43, 28.46], [1.13, 5.97, 28.46], [2.23, 5.98, 26.97], [0.49, 4.43, 26.6], [2.79, 4.43, 26.32], [-0.11, 5.98, 25.01], [2.18, 5.97, 24.69], [0.44, 4.43, 24.37], [1.59, 4.43, 23.07], [-0.14, 5.97, 22.75], [2.15, 5.98, 22.44], [-0.74, 4.44, 21.1], [1.56, 4.41, 20.77], [-0.15, 5.97, 20.44], [0.96, 5.96, 18.97], [-0.81, 4.47, 18.81], [1.65, 4.35, 18.48]], "largest_force_eV_per_A": 0.072}, "run_times": ["structure search with the learned potential PET-MAD and D3 (102 atoms): 137 s on 16 vCPUs (AMD EPYC).", "r²SCAN+rVV10 relaxation of a slab in our DFT code, 3 runs (48 to 102 atoms): 65 to 306 s each on 16 vCPUs (AMD EPYC, Intel Xeon).", "r²SCAN+rVV10 single point of a slab in our DFT code, 3 runs (48 to 102 atoms): 15 to 140 s each on 16 vCPUs (AMD EPYC, Intel Xeon)."]}